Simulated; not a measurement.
{"formula": "Ba3SrIn", "space_group": "Pmma", "property": "magnetic ground state among collinear orders", "method": {"name": "r²SCAN", "program": "dft", "known_error": "On metals with no moment on V to Ni or in an f shell in our tests, it told rightly whether a magnet has a net moment or is an antiferromagnet in 4 of 7, gave moments to 7 of 18 that have no magnetic order, and made weak magnets' moments several times too large. Its competing phases and elements may have used any of our builds. Put on one zero, their energies agreed within 0.13 meV per atom in nine of ten, but about one magnetic run in fifty ended in another state."}, "notes": ["The moments are spins alone, and a site's is that within a sphere whose radius is about 0.4 of its atom's shortest bond.", "A label such as Ba2 counts that element's sites, in the structure's order."], "caution": "Some of these results are doubtful; see the notes after them.", "values": {"magnetic_order": "antiferromagnetic", "kind_of_order_is_decided_in_this_method": true, "net_moment_μB_per_formula_unit": 0.0, "site_moments_μB": {"Ba2": [0.04, -0.04], "Sr": [0.11, -0.11]}}, "structure": {"cell": {"a": 11.978, "b": 4.288, "c": 10.361}, "sites": [["Ba", "2e", 0.25, 0, 0.0439], ["Ba", "4i", 0.0463, 0, 0.7229], ["Sr", "2f", 0.25, 0.5, 0.4203], ["In", "2b", 0, 0.5, 0]], "relaxed_in": "r²SCAN", "starting_structure": "a calculated one from the Alexandria database"}, "ground_state": {"method": "r²SCAN", "program": "dft", "energy_above_hull_meV_per_atom": 31}, "notes_on_the_results": {"notes": ["By their coarse meshes of k-points, the list's energies can be several meV off.", "Spins are parallel out to 8.58 Å, and opposed in all of the Sr–Sr pairs at 10.36 Å and in all at 10.57 Å. The spins form (001) layers 1.6 to 8.7 Å apart, two up and two down. Only some starts reach its moments, and DFT often gives such a metal moments that the real one lacks, so this one's may not be real.", "This is the lowest state found from six collinear starts. The list's distances and energies, per Sr, are from rougher runs with fewer k-points, on the structure relaxed from parallel spins. With the two compared states relaxed and with the full k-points, this state lies 21 meV per Sr below parallel spins."]}}